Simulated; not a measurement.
{"formula": "FeNb3(PO4)6", "space_group": "R3", "property": "surface energy and band edges", "of": {"face": "(1 1 -2 0)", "terminations": ["4 O, with P at 0.88 Å and 2 P at 1.51 Å beneath it as cut", "4 O, with P at 0.81 Å and P2O2 at 1.57 Å beneath it as cut"]}, "method": {"name": "r²SCAN+U (U = 2.5 eV on Fe) on a slab, with HSE06 for the band edges that are marked so", "program": "dft"}, "notes": ["The cut isn't flat, but goes round some atoms.", "The cut breaks 5.4 Nb–O (1.94 to 1.99 Å) and 1.8 Fe–O (1.98 to 2.01 Å) bonds per nm², for the two new faces together.", "The slab's two sides differ, so its energy and stress are their means, and any pair of numbers is in the order of the terminations.", "With a U, the d or f electrons at a face may have several states, and no other was sought.", "The slab is bare and stoichiometric. A learned potential (PET-OMat) chose its cut and starting positions, from which r²SCAN+U relaxed it, with its middle held.", "The remaining notes are on the crystal's structure and ground state.", "In our tests on oxides, the gap in r²SCAN with a U missed measured ones by 0.5 eV on average, and was about as often too wide as too narrow.", "r²SCAN+U can choose the wrong magnetic order, or give one to a crystal that really has none."], "caution": "Some of these results are doubtful; see the notes after them.", "values": {"mean_surface_energy_J_per_m2": null, "ionisation_energy_eV": null, "electron_affinity_eV": null}, "structure": {"cell": {"a": 8.647, "c": 22.244}, "sites": [["Fe", "3a", 0, 0, 0.0007], ["Nb", "3a", 0, 0, 0.2182], ["Nb", "3a", 0, 0, 0.5], ["Nb", "3a", 0, 0, 0.7164], ["P", "9b", 0.003, 0.2796, 0.1066], ["P", "9b", 0.0045, 0.7178, 0.6092], ["O", "9b", 0.0122, 0.8233, 0.5524], ["O", "9b", 0.0465, 0.2087, 0.7639], ["O", "9b", 0.0523, 0.2092, 0.0532], ["O", "9b", 0.0179, 0.824, 0.2671], ["O", "9b", 0.1519, 0.474, 0.1183], ["O", "9b", 0.1615, 0.4722, 0.8311], ["O", "9b", 0.1743, 0.7093, 0.3298], ["O", "9b", 0.1753, 0.7171, 0.6167]], "relaxed_in": "r²SCAN+U (U = 2.5 eV on Fe)", "starting_structure": "a calculated one from the Materials Project", "slab": {"atoms": 170, "thickness_A": 21.6, "surface_cell": {"a": 8.94, "b": 12.44, "gamma": 87.4}}}, "ground_state": {"method": "r²SCAN+U", "program": "dft", "energy_above_hull_meV_per_atom": 0, "magnetic_order": "ferromagnetic", "kind_of_order_is_decided_in_this_method": false}, "notes_on_the_results": {"notes": ["The slab, or the cell that it's set against, may not have kept the crystal's state of spins and orbitals, since the slab has under a quarter of that cell's gap. So its figures are unreliable, and none is given as a value.", "The remaining notes are on the crystal's structure and ground state.", "The magnetic order is undecided, since the lowest states are too close to rank with confidence. The spins lie 8.6 Å or more apart and hardly couple, so they would be paramagnetic at all but the lowest temperatures."], "on_the_method": {"known_error": "None applies, since it gives no value."}}, "run_times": {"this_property": ["The learned potential PET-OMat, first guess at the structure, which DFT may not use (34 atoms): 17 s on 4 vCPUs (AMD EPYC).", "The learned potential PET-OMat, screening and relaxations of candidate slabs, 7 runs: from 7 s (at most 96 atoms) to 11 min (at most 200 atoms, 11 faces) on 16 vCPUs, summing to 29 min.", "r²SCAN+U single point, 28 runs (spin-polarised): from 31 s (34 atoms, 36 k-points) to 48 min (102 atoms, 49 k-points, cell with vacuum) on 16 vCPUs, summing to 4.8 h.", "r²SCAN+U single point, 4 runs (170 atoms, 35 k-points, spin-polarised, cell with vacuum): 27 to 47 min each on 32 vCPUs (Intel Xeon), summing to 2.4 h.", "r²SCAN+U relaxation in a fixed cell, 9 runs (spin-polarised, cell with vacuum): from 3.6 min (68 atoms, 4 k-points, 12 steps) to 25 min (102 atoms, 25 k-points, 9 steps) on 16 vCPUs, summing to 1.8 h.", "r²SCAN+U relaxation in a fixed cell (170 atoms, 15 k-points, spin-polarised, cell with vacuum, 6 steps): 26 min on 32 vCPUs (Intel Xeon).", "r²SCAN+U single point with band energies, 3 runs (spin-polarised, cell with vacuum): from 8.7 min to 26 min (both of those: 170 atoms, 12 k-points, bands at 17 k-points) on 16 vCPUs, summing to 58 min.", "r²SCAN+U single point with band energies (34 atoms, 16 k-points, bands at 1 k-point, spin-polarised): 32 s on 4 vCPUs (Intel Xeon).", "r²SCAN+U single point with band energies (170 atoms, 35 k-points, bands at 17 k-points, spin-polarised, cell with vacuum): 34 min on 32 vCPUs (Intel Xeon).", "HSE06 single point with band energies (34 atoms, 16 k-points, bands at 4 k-points, spin-polarised): 4.4 min on 16 vCPUs (Intel Xeon).", "HSE06 single point, 4 runs (spin-polarised, cell with vacuum): from 6.7 min (102 atoms, 4 k-points) to 19 min (68 atoms, 9 k-points) on 16 vCPUs, summing to 55 min.", "Together these used 253 vCPU-hours.", "These runs were for 5 cuts of its faces together."]}}